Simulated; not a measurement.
{"formula": "Li3ScF6", "space_group": "P-3c1", "property": "electric field gradients and quadrupole couplings", "method": {"name": "r²SCAN", "program": "dft", "known_error": "In our tests on 74 crystals, 83 quadrupole couplings of various elements lay typically 10% from the measured ones, and within 25% four times in five, though small ones can be far off."}, "notes": ["The gradients are for atoms at rest. Vzz is the tensor's principal value of largest size. A coupling is the size of eQVzz/h, for the isotope's tabulated quadrupole moment Q (Stone, IAEA, INDC(NDS)-0833, 2021). A site's number counts its element's sites in the structure's order.", "The remaining notes are on the crystal's structure and ground state.", "The gap of a halide in r²SCAN is typically 25 to 35% too narrow, by our tests."], "caution": "Some of these results are doubtful; see the notes after them.", "values": {"sites": {"Li1": {"Vzz_1e21_V_per_m2": -0.056, "asymmetry": 0.53, "isotope": "7Li", "quadrupole_coupling_size_MHz": 0.054, "highest_NQR_line_MHz": 0.028}, "Li2": {"Vzz_1e21_V_per_m2": -0.054, "asymmetry": 0.99, "isotope": "7Li", "quadrupole_coupling_size_MHz": 0.053, "highest_NQR_line_MHz": 0.03}, "Sc1": {"Vzz_1e21_V_per_m2": 3.41, "asymmetry": 0.0, "Vzz_axis": "along c", "isotope": "45Sc", "quadrupole_coupling_size_MHz": 18.2, "highest_NQR_line_MHz": 3.89}, "Sc2": {"Vzz_1e21_V_per_m2": 0.79, "asymmetry": 0.0, "Vzz_axis": "along c", "isotope": "45Sc", "quadrupole_coupling_size_MHz": 4.23, "highest_NQR_line_MHz": 0.905}, "F1": {"Vzz_1e21_V_per_m2": 3.05, "asymmetry": 0.61}, "F2": {"Vzz_1e21_V_per_m2": -1.52, "asymmetry": 0.98}, "F3": {"Vzz_1e21_V_per_m2": 2.69, "asymmetry": 0.82}}}, "structure": {"cell": {"a": 8.728, "c": 9.386}, "sites": [["Li", "6f", 0.3037, 0, 0.25], ["Li", "12g", 0.0152, 0.3572, 0.5345], ["Sc", "2b", 0, 0, 0], ["Sc", "4d", "1/3", "2/3", 0.2599], ["F", "12g", 0.1099, 0.5395, 0.3794], ["F", "12g", 0.1092, 0.2286, 0.3907], ["F", "12g", 0.2145, 0.445, 0.1391]], "relaxed_in": "r²SCAN", "starting_structure": "a calculated one from the Materials Project"}, "ground_state": {"method": "r²SCAN", "program": "dft", "energy_above_hull_meV_per_atom": 9, "magnetic_order": "none"}, "notes_on_the_results": {"notes": ["Where the asymmetry is near 1, Vzz's sign and axis say little.", "The remaining notes are on the crystal's structure and ground state.", "Learned potentials relaxed some other structures of this formula and put them higher, and DFT didn't calculate them, so one may still be lower."]}, "run_times": {"this_property": ["r²SCAN single point with electric field gradients (60 atoms, 100 k-points): 13 s on 16 vCPUs (AMD EPYC)."]}}